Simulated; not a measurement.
{"formula": "CaNi2O4", "space_group": "P2/c", "property": "relaxed structure and formation energy", "method": {"name": "r²SCAN+U (U = 2.4 eV on Ni)", "program": "dft", "known_error": "On oxides and halides with a U in our tests, it missed measured formation enthalpies by 0.03 eV per atom and volumes by 1% on average. Its competing phases and elements may have used any of our builds. Put on one zero, their energies agreed within 0.13 meV per atom in nine of ten, but about one magnetic run in fifty ended in another state."}, "notes": ["A learned potential took the relaxation's first steps, and DFT finished it. No distortion of lower symmetry was looked for, except any that an order of spins or orbitals brings, so the crystal may be unstable against one.", "The hull is built from a list of measured and predicted phases of these elements, in the same method. Most of those were relaxed by a learned potential and then loosely by DFT, which in a few left the potential's cell as it was.", "The energies of the metals with a U, and of O₂, F₂ and Cl₂, each have a shift that is fitted to measured formation enthalpies.", "A label such as Ca1 counts that element's sites, in the structure's order.", "The formation energy is relative to fcc Ca, Ni's fitted energy and O₂'s fitted energy.", "In our tests on oxides, the gap in r²SCAN with a U missed measured ones by 0.5 eV on average, and was about as often too wide as too narrow.", "r²SCAN+U can choose the wrong magnetic order, or give one to a crystal that really has none.", "With a U, an order of the d orbitals can distort a crystal far more than it really does."], "caution": "Some of these results are doubtful; see the notes after them.", "values": {"formation_energy_eV_per_atom": -1.672, "energy_above_hull_meV_per_atom": 7, "band_gap_eV": 0.74, "gap_is_direct": false, "least_direct_gap_eV": 0.75, "density_g_per_cm3": 4.71, "volume_Å3_per_atom": 11.16, "magnetic_order": "ferrimagnetic", "kind_of_order_is_decided_in_this_method": false, "net_moment_μB_per_formula_unit": 1.0, "dimensions_of_bonding": 3, "is_polar": false, "nearest_neighbours_Å": {"Ni–O": 1.86, "Ca–O": 2.29}, "neighbours": {"Ca1 and Ca2": "6 O at 2.29 to 2.43 Å [distorted CaO₆ trigonal prism]", "Ni1, Ni2 and Ni3": "6 O at 1.86 to 2.18 Å [NiO₆ octahedron, uneven bonds, angles 81 to 102°]", "O1": "3 Ni (1 at 1.92, 1 at 1.93 and 1 at 2.11 Å) and 2 Ca at 2.36 and 2.43 Å", "O2": "3 Ni (1 at 1.86, 1 at 1.87 and 1 at 2.12 Å, the nearest two 100° apart) and 1 Ca at 2.29 Å", "O3": "3 Ni (1 at 1.86, 1 at 1.89 and 1 at 2.05 Å) and 1 Ca at 2.30 Å", "O4": "3 Ni (1 at 1.88, 1 at 1.97 and 1 at 2.18 Å) and 2 Ca at 2.34 and 2.40 Å"}, "shortest_distances_of_other_pairs_Å": {"Ca–Ni": 2.81, "Ni–Ni": 2.85, "Ca–Ca": 3.5}, "lowest_mixture_of_other_formulas": [{"formula": "Ni7O8", "space_group": "Fm-3m", "share_of_atoms": 0.536, "formation_energy_eV_per_atom": -1.166, "structure_is_from": "our own calculations"}, {"formula": "CaO2", "space_group": "C2/c", "share_of_atoms": 0.268, "formation_energy_eV_per_atom": -2.259, "structure_is_from": "OQMD"}, {"formula": "Ca3Ni2O6", "space_group": "R-3c", "share_of_atoms": 0.196, "formation_energy_eV_per_atom": -2.285, "structure_is_by_analogy": true}], "energy_above_that_mixture_meV_per_atom": 7}, "structure": {"cell": {"a": 5.841, "b": 4.939, "c": 11.923, "beta": 114.74}, "sites": [["Ca", "2e", 0, 0.1367, 0.25], ["Ca", "2f", 0.5, 0.5277, 0.25], ["Ni", "2a", 0, 0, 0], ["Ni", "2d", 0.5, 0, 0], ["Ni", "4g", 0.2415, 0.4962, 0.9915], ["O", "4g", 0.1161, 0.3222, 0.0987], ["O", "4g", 0.1967, 0.1741, 0.9033], ["O", "4g", 0.3019, 0.1838, 0.586], ["O", "4g", 0.3861, 0.3276, 0.3969]], "relaxed_in": "r²SCAN+U (U = 2.4 eV on Ni)", "before_relaxation": {"source": "a calculated one from the Materials Project", "space_group": "Pmmn", "origin_choice": 2, "cell": {"a": 5.725, "b": 10.923, "c": 5.012}, "sites": [["Ca", "2a", 0.25, 0.25, 0.1551], ["Ca", "2b", 0.25, 0.75, 0.4593], ["Ni", "4c", 0, 0, 0], ["Ni", "4e", 0.25, 0.0072, 0.505], ["O", "4e", 0.25, 0.0886, 0.8338], ["O", "4e", 0.25, 0.5799, 0.1816], ["O", "8g", 0.002, 0.6044, 0.652]]}}, "notes_on_the_results": {"notes": ["The crystal's relaxation began in space group Pmmn with 28 atoms in the primitive cell, and didn't keep that symmetry.", "Through its 6 O, Ca1 shares edges with 2 Ca and 6 Ni, and corners with 6 Ni. Through its 6 O, Ca2 shares faces with 2 Ni, edges with 2 Ca, and corners with 12 Ni. Through their 6 O, Ni1 and Ni2 each share edges with 2 Ca and 6 Ni, and corners with 4 Ca. Through its 6 O, Ni3 shares a face with 1 Ca, edges with 1 Ca and 6 Ni, and corners with 5 Ca.", "Another structure of this formula, one from the Materials Project in space group Pnma, lies 3 meV per atom above the crystal, which counts as a tie, and its volume is about 12% smaller.", "The magnetic order is undecided, since the lowest states are too close to rank with confidence.", "The gap depends on the order: in r²SCAN+U and on the same k-points, another state, with a net moment of 1.5 μB per formula unit, has a gap that is 0.25 eV narrower.", "Against the structure on which the magnetic orders were first compared, the lowest one's relaxation strains the crystal by up to 4.4% and shifts atoms by up to 0.27 Å.", "Occupations of the d shells' natural orbitals, out of 1 for each spin, with U = 2.4 eV on Ni: Ni2, majority 1.00 × 2, 0.99 × 2, 0.60 and minority 1.00 × 3, 0.36, 0.24; Ni1, majority 1.00 × 3, 0.99, 0.58 and minority 1.00 × 2, 0.99, 0.37, 0.25; Ni3, majority 1.00, 0.99 × 3, 0.60 and minority 1.00, 0.99 × 2, 0.38, 0.24.", "The electrons with a U may settle in several states, and this is the lowest that a search found in this cell. The orbitals with a U have less symmetry than the starting structure, and the atoms were free to follow.", "The band gap is indirect, from the zone-boundary point k = (0, 0.5, 0) to a point near k = (0.16, 0.5, 0.09). At their nearest, the two edges' k-points lie 0.22 Å⁻¹ apart. Both edges of the gap belong to the majority spin. The least direct gap within one spin lies at the zone-boundary point k = (0, 0.5, 0). Here k is in the reciprocal axes of the conventional cell."]}, "run_times": {"relaxation_and_ground_state": ["The learned potential PET-OMat, first guess at the structure, which DFT may not use (28 atoms): 16 s on 4 vCPUs (AMD EPYC).", "r²SCAN+U single point, 8 runs (28 atoms): from 19 s (18 k-points, spin-polarised, light settings) to 33 s (36 k-points, spin-polarised) on 4 vCPUs (AMD EPYC), summing to 3.6 min.", "r²SCAN+U single point, 120 runs (spin-polarised): from 13 s (28 atoms, 36 k-points) to 1.9 min (28 atoms, 100 k-points, light settings) on 16 vCPUs (AMD EPYC), summing to 72 min.", "r²SCAN+U search for the lowest filling of the orbitals, 4 runs (28 atoms, 8 k-points, spin-polarised, light settings): 32 s to 2.8 min each on 4 vCPUs (AMD EPYC), summing to 7.8 min.", "r²SCAN+U relaxation, 7 runs (28 atoms, spin-polarised): from 37 s (60 k-points, 7 steps) to 5.8 min (120 k-points, 30 steps) on 16 vCPUs (AMD EPYC), summing to 16 min.", "r²SCAN+U single point with band energies, 3 runs (28 atoms, 128 k-points, spin-polarised): from 31 s (bands at 20 k-points) to 78 s (bands at 151 k-points) on 16 vCPUs (AMD EPYC), summing to 2.5 min.", "Together these used 25 vCPU-hours."]}}